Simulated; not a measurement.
{"formula": "Pb7O4(BO3)Br3", "space_group": "C2/c", "property": "relaxed structure and ground state", "method": {"name": "B3LYP", "program": "dft", "in_general": "The crystal is relaxed with density functional theory in a plane-wave PAW code, using B3LYP, a hybrid functional that was fitted to molecules, with a fifth of exact exchange, with spin. DFT starts from a learned potential's guess (PET-MAD or PET-OMat) where that lies near the starting structure, and from the starting structure too where the guess goes far. A few collinear magnetic orders are tried wherever a moment survives, and the relaxation keeps the starting symmetry unless such an order lowers it. All this is at 0 K, for perfectly ordered crystals, without zero-point energy, spin–orbit coupling, a Hubbard U or long-range dispersion forces. Here r²SCAN relaxes each crystal first and searches its magnetic orders. B3LYP then relaxes it again on a coarser k-mesh, and its energy is corrected to the usual mesh by the change that r²SCAN shows between the two. In HSE06, where we tested it, that leaves an error of about 2 meV per atom in an insulator, and up to 20 in a metal. Where both functionals give a crystal no moments and a gap of over 0.15 eV, and r²SCAN shows that the coarser mesh displaces its structure, that is corrected in the same way.", "caveats": ["Spin–orbit coupling, which is left out, may narrow this gap. In our tests on 186 insulators with lead, pooled over methods from PBE and r²SCAN to hybrids and G₀W₀, it took 0.3 eV off the gap in the median, and up to 1.4."]}, "values": {"volume_Å3_per_atom": 24.2, "density_g_per_cm3": 6.91, "formation_energy_eV_per_atom": -1.458, "band_gap_eV": 3.56, "least_direct_gap_eV": 3.62, "magnetic_order": "none"}, "structure": {"cell": {"a": 17.405, "b": 9.06, "c": 22.376, "beta": 99.09}, "sites": [["Pb", "8f", 0.0305, 0.1525, 0.9513], ["Pb", "8f", 0.0377, 0.2414, 0.1123], ["Pb", "8f", 0.1057, 0.4617, 0.515], ["Pb", "8f", 0.1115, 0.3713, 0.6773], ["Pb", "8f", 0.1531, 0.228, 0.2858], ["Pb", "8f", 0.1807, 0.0682, 0.5789], ["Pb", "8f", 0.241, 0.1684, 0.8554], ["B", "8f", 0.2161, 0.0024, 0.7136], ["O", "8f", 0.0145, 0.3476, 0.0193], ["O", "8f", 0.0628, 0.0438, 0.0509], ["O", "8f", 0.0986, 0.264, 0.5869], ["O", "8f", 0.1392, 0.4224, 0.1229], ["O", "8f", 0.1907, 0.1143, 0.1759], ["O", "8f", 0.2293, 0.0219, 0.2757], ["O", "8f", 0.2268, 0.1393, 0.6899], ["Br", "4c", 0.25, 0.25, 0], ["Br", "4e", 0, 1.012, 0.25], ["Br", "8f", 0.0649, 0.4561, 0.8462], ["Br", "8f", 0.1701, 0.1421, 0.4148]], "relaxed_in": "B3LYP", "starting_structure": "a measured one from the Crystallography Open Database", "before_relaxation": {"space_group": "C2/c", "cell": {"a": 16.197, "b": 8.928, "c": 21.278, "beta": 97.88}, "sites": [["Pb", "8f", 0.0327, 0.1523, 0.9465], ["Pb", "8f", 0.0384, 0.2387, 0.1143], ["Pb", "8f", 0.1122, 0.4602, 0.5144], ["Pb", "8f", 0.1144, 0.3654, 0.6833], ["Pb", "8f", 0.1393, 0.2347, 0.2827], ["Pb", "8f", 0.1901, 0.0647, 0.5756], ["Pb", "8f", 0.2295, 0.1655, 0.8533], ["B", "8f", 0.2165, 0.0036, 0.716], ["O", "8f", 0.0158, 0.3455, 0.0181], ["O", "8f", 0.066, 0.0442, 0.0491], ["O", "8f", 0.1024, 0.2611, 0.5892], ["O", "8f", 0.1428, 0.4212, 0.1253], ["O", "8f", 0.1899, 0.1037, 0.1706], ["O", "8f", 0.2286, 0.0388, 0.279], ["O", "8f", 0.2336, 0.1463, 0.6986], ["Br", "4c", 0.25, 0.25, 0], ["Br", "4e", 0, 0.9516, 0.25], ["Br", "8f", 0.0765, 0.4611, 0.8505], ["Br", "8f", 0.1693, 0.1418, 0.417]]}}, "measured": ["Measured at an unlisted temperature: a = 16.197 Å, b = 8.928 Å, c = 21.278 Å and β = 97.88° (Dong et al., Inorganic Chemistry, 2013; COD 4336254). The relaxed volume is 14.3% larger. In the measured cell, the relaxed fractional coordinates put the farthest atom 0.54 Å from its measured place."], "notes_on_the_results": {"notes": ["Relaxed Pb₇O₄(BO₃)Br₃: space group C2/c, 72 atoms in the primitive cell, 24.20 Å³ per atom, 6.91 g/cm³", "Neighbours: Pb1 has 4 O at 2.38 to 2.49 Å, 8 Pb at 3.68 to 4.08 Å and 3 Br (1 at 3.73, 1 at 3.78 and 1 at 3.90 Å). Pb2 has 3 O (1 at 2.27, 1 at 2.34 and 1 at 2.39 Å), 3 Br (1 at 3.48, 1 at 3.68 and 1 at 3.86 Å) and 2 Pb at 3.68 and 3.77 Å [1 more O at 3.04 Å]. Pb3 has 4 O at 2.35 to 2.61 Å and 1 Br at 3.68 Å [1 more Br at 3.80 Å]. Pb4 has 4 O (2 at 2.22 to 2.32 and 2 at 2.89 to 2.97 Å, the nearest two 83° apart) and 1 Br at 3.13 Å. Pb5 has 3 O (1 at 2.32, 1 at 2.40 and 1 at 2.84 Å, the nearest two 86° apart) and 3 Br (1 at 2.96, 1 at 3.30 and 1 at 3.61 Å). Pb6 has 4 O at 2.29 to 2.71 Å and 3 Br (2 at 3.68 and 1 at 3.71 Å). Pb7 has 3 O (1 at 2.22, 1 at 2.46 and 1 at 2.47 Å) and 2 Br at 3.30 and 3.42 Å [1 more Br at 4.00 Å]. B has 3 O (1 at 1.37, 1 at 1.38 and 1 at 1.39 Å). O1, O2 and O3 have 4 Pb at 2.22 to 2.49 Å. O4 has 4 Pb at 2.22 to 2.61 Å. O5 has 1 B at 1.38 Å and 3 Pb (1 at 2.46, 1 at 2.71 and 1 at 2.84 Å). O6 and O7 have 1 B at 1.37 to 1.39 Å and 3 Pb (2 at 2.32 to 2.57 and 1 at 2.89 to 2.97 Å). Br1 has 8 Pb (2 at 3.30, 4 at 3.68 and 2 at 3.90 Å). Br2 has 4 Pb (2 at 3.30 and 2 at 3.86 Å, the nearest two 107° apart). Br3 has 5 Pb at 3.13 to 3.80 Å. Br4 has 2 Pb at 2.96 and 3.42 Å (80° apart). The shortest Pb–B distance is 2.95 Å.", "Formation energy: −1.458 eV per atom, from fcc Pb (space group Fm-3m), α-rhombohedral B (space group R-3m), O₂ molecules and solid Br₂ (space group Cmce).", "Magnetism: no moments.", "r²SCAN had relaxed the crystal to 21.82 Å³ per atom.", "Band gap (B3LYP): 3.56 eV, indirect, from a point near k = (0.24, 0.43, 0.02) to Γ. The least direct gap is 3.62 eV, at Γ. Spin–orbit coupling, which is left out, may narrow this gap. In our tests on 186 insulators with lead, pooled over methods from PBE and r²SCAN to hybrids and G₀W₀, it took 0.3 eV off the gap in the median, and up to 1.4. On this structure r²SCAN's gap is 2.59 eV, and its least direct gap is 2.63 eV. Here k is in the reciprocal axes of the conventional cell."]}, "run_times": {"this_calculation": ["The learned potential PET-MAD, first guess at the structure, which DFT may not use (72 atoms): 17 s on 4 vCPUs (AMD EPYC).", "r²SCAN single point, 3 runs (72 atoms): from 19 s (4 k-points) to 58 s (30 k-points) on 16 vCPUs (AMD EPYC), summing to 1.8 min.", "r²SCAN relaxation, 2 runs (72 atoms): 48 s (30 k-points, 2 steps) and 90 s (9 k-points, 10 steps) on 16 vCPUs.", "B3LYP relaxation (72 atoms, 4 k-points, 12 steps): 5.3 min on 32 vCPUs (Intel Xeon).", "r²SCAN single point with band energies, 3 runs (72 atoms, 9 k-points): from 49 s (bands at 15 k-points) to 1.7 min (bands at 37 k-points) on 16 vCPUs (AMD EPYC), summing to 3.4 min.", "B3LYP single point with band energies (72 atoms, 3 k-points, bands at 2 k-points): 2.1 min on 32 vCPUs (Intel Xeon).", "Together these used 6.0 vCPU-hours."]}}